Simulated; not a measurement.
{"formula": "MoBr2Cl2", "space_group": "C2/m", "property": "electric field gradients and quadrupole couplings", "method": {"name": "r²SCAN+U+rVV10 (U = 2.7 eV on Mo)", "program": "dft", "known_error": "In our tests on 74 crystals, none a known magnet or with a U, 83 quadrupole couplings lay typically 10% from the measured ones, but small ones can be far off, and in four salts with nearly degenerate d orbitals Fe's Mössbauer splittings were mostly 1.6 to 3 times too large."}, "notes": ["The gradients are for atoms at rest. Vzz is the tensor's principal value of largest size. A coupling is the size of eQVzz/h, for the isotope's tabulated quadrupole moment Q (Stone, IAEA, INDC(NDS)-0833, 2021). A site's number counts its element's sites in the structure's order.", "The gradients are those of the magnetic state, whose order, uneven filling of the orbitals or slight distortion can give a site a gradient or an asymmetry that the structure's symmetry forbids. Where it makes a site's atoms differ, the largest is given. An NQR line leaves out the hyperfine field of that order, which would split it.", "The remaining notes are on the crystal's structure and ground state.", "r²SCAN+U+rVV10 can choose the wrong magnetic order, or give one to a crystal that really has none.", "With a U, an order of the d orbitals can distort a crystal far more than it really does."], "caution": "The crystal's structure or ground state is in some doubt; see the notes after the results.", "structure": {"cell": {"a": 11.422, "b": 8.09, "c": 7.485, "beta": 129.23}, "sites": [["Mo", "4i", -0.0003, 0, -0.247], ["Br", "4i", 0.208, 0, 0.2043], ["Br", "4i", 0.2022, 0, 0.6988], ["Cl", "8j", -0.0001, 0.2862, 0.2466]], "relaxed_in": "r²SCAN+U+rVV10 (U = 2.7 eV on Mo)", "starting_structure": "a calculated one from the Open Quantum Materials Database"}, "values": {"sites": {"Mo": {"Vzz_1e21_V_per_m2": 14.9, "asymmetry": 0.39, "isotope": "95Mo", "quadrupole_coupling_size_MHz": 7.9, "highest_NQR_line_MHz": 2.3}, "Br1": {"Vzz_1e21_V_per_m2": -30.6, "asymmetry": 0.21, "isotope": "79Br", "quadrupole_coupling_size_MHz": 229, "highest_NQR_line_MHz": 115}, "Br2": {"Vzz_1e21_V_per_m2": -31.0, "asymmetry": 0.29, "isotope": "79Br", "quadrupole_coupling_size_MHz": 232, "highest_NQR_line_MHz": 117}, "Cl": {"Vzz_1e21_V_per_m2": -10.6, "asymmetry": 0.73, "Vzz_axis": "at 90° to its shortest bond (to Mo)", "isotope": "35Cl", "quadrupole_coupling_size_MHz": 20.9, "highest_NQR_line_MHz": 11.4}}}, "ground_state": {"method": "r²SCAN+U+rVV10", "program": "dft", "energy_above_hull_meV_per_atom": 116, "magnetic_order": "antiferromagnetic"}, "notes_on_the_results": {"notes": ["By Löwdin's projections, Cl's p orbital along the axis of Vzz holds 1.92 electrons, and the two across it 1.72 each on average. These counts move charge from anions to cations, so they compare only between sites with like neighbours, and to about 0.03 electron. In our tests an imbalance of under 0.2 electron followed the gradient poorly.", "The remaining notes are on the crystal's structure and ground state.", "The electrons with a U may settle in several states, and this is the lowest that a search found in this cell.", "A U works against bonds between atoms of Mo or W, and favours moments in their place. In this crystal, atoms of Mo or W have moments, and their polyhedra share edges or faces. Not all such neighbours really bond. But if these do, their moments, their couplings and the gap may be false, and a form with shorter bonds may be more stable.", "The gap in r²SCAN+U+rVV10 may be too narrow, but a U on Mo or W can also open a gap in a crystal that is really a metal."]}, "run_times": {"this_property": ["r²SCAN+U+rVV10 single point with electric field gradients (20 atoms, 128 k-points, spin-polarised): 38 s on 16 vCPUs (AMD EPYC).", "r²SCAN+U+rVV10 single point (20 atoms, 128 k-points, spin-polarised): 41 s on 16 vCPUs (AMD EPYC).", "Together these used 21 vCPU-minutes."]}}